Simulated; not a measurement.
{"formula": "CaIn2O4", "space_group": "Fd-3m", "property": "quasiparticle band gap", "method": {"name": "G₀W₀ from r²SCAN, without phonons or spin–orbit coupling, but for the values that name the coupling", "program": "dft", "known_error": "In our tests on 25 oxides such as SnO₂, CaO and LaAlO₃, G₀W₀ from r²SCAN missed 12 measured band gaps by 0.4 eV on average, either way, and lay 0.3 above 13 edges of absorption."}, "notes": ["For the gap with spin–orbit coupling, each band edge is moved as the coupling moves it in r²SCAN.", "Excitons absorb light below this gap: by some tens of meV in a covalent semiconductor, by up to several tenths of an eV in an oxide, and by 1 to 4 eV where molecular ions or separate groups, such as NO₂⁻ or VO₄³⁻, hold them.", "The DFT code gives the quasiparticle levels, and our own scripts extrapolate them in plane waves and k-points and interpolate them onto a denser mesh of k-points."], "caution": "Some of these results are doubtful; see the notes after them.", "structure": {"origin_choice": 2, "cell": {"a": 9.28}, "sites": [["Ca", "8a", 0.125, 0.125, 0.125], ["In", "16d", 0.5, 0.5, 0.5], ["O", "32e", 0.264, 0.264, 0.264]], "relaxed_in": "r²SCAN", "starting_structure": "a calculated one from the Materials Project"}, "values": {"band_gap_eV": 4.04, "gap_type": "direct, or nearly so", "valence_top_at": "Γ", "conduction_bottom_at": "Γ", "least_direct_gap_eV": 4.04, "numerical_error_eV": 0.08, "quasiparticle_weight_at_valence_top": 0.77, "quasiparticle_weight_at_conduction_bottom": 0.84, "gap_between_the_same_states_in_r²SCAN_eV": 2.64, "gap_between_the_same_states_with_bare_exchange_eV": 11.0, "band_gap_with_spin_orbit_eV": 4.04, "least_direct_gap_with_spin_orbit_eV": 4.04}, "measured": ["Measured on CaIn2O4 (Pnma): band gap 3.2 eV (powder, approximate, RuO2-loaded photocatalyst).", "Measured on CaIn2O4 (orthorhombic, Pnma): band gap 3.88 eV (powder, diffuse reflectance)."], "ground_state": {"method": "r²SCAN", "program": "dft", "energy_above_hull_meV_per_atom": 16, "band_gap_eV": 2.64, "magnetic_order": "none"}, "notes_on_the_results": {"notes": ["Other k-points, in another valley or along a flat band, lie so near an edge in energy that whether the gap is direct is too close to tell. Taken at face value, the valence band is 0.03 eV lower at L than at Γ.", "On 27 k-points, with the screening and the empty bands cut off at 100 eV, G₀W₀'s gap is an unconverged 3.57 eV. Extrapolating the mesh, from 16 and 27 points, changes that by 0.00 eV. Extrapolating the basis, by runs with harder PAW files and cutoffs of up to 260 eV on a coarser mesh, and by a remainder that is fitted to higher cutoffs in small cells, changes it by +0.47 eV. The numerical error is about ±0.08 eV, mostly from the basis.", "Spin–orbit coupling changes r²SCAN's gap by under 0.02 eV.", "The remaining notes are on the crystal's structure and ground state.", "The crystal lies 16 meV per atom above another structure of this formula, one built by analogy with a form of SrIn₂O₄, in space group Pnma."]}, "run_times": {"this_property": ["G₀W₀@r²SCAN quasiparticle energies with their ground state, 5 runs (14 atoms): from 8 s (4 k-points, 514 bands, 100 eV screening cutoff) to 22 s (4 k-points, 1,037 bands, 165 eV screening cutoff) on 4 vCPUs (AMD EPYC), summing to 74 s.", "G₀W₀@r²SCAN quasiparticle energies with their ground state (14 atoms, 4 k-points, 1,978 bands, 260 eV screening cutoff): 25 s on 16 vCPUs (AMD EPYC).", "r²SCAN single point with band energies (14 atoms, 4×4×4 k-mesh, bands at 4 k-points): 6 s on 4 vCPUs (AMD EPYC).", "r²SCAN+SOC single point with band energies (14 atoms, 4×4×4 k-mesh, with a search for the band edges over many further k-points): 11 s on 16 vCPUs (AMD EPYC).", "Together these used 15 vCPU-minutes."]}}